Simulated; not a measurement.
{"formula": "Ba2SnF8", "space_group": "C2/m", "property": "electronic permittivity and Born charges", "method": {"name": "HSE06 perturbation theory, with the ions held, on the structure from r²SCAN", "program": "dft", "known_error": "In our tests of HSE06 on 19 crystals without moments, the electronic permittivity was typically 2% from the measured one, and at worst 35% too low."}, "notes": ["The indices and the reflectance, at normal incidence, hold well below the gap and above the vibrations, and the polarisability is by Clausius and Mossotti's relation. A single permittivity is a mean over directions, and the single index and the reflectance follow from the mean electronic permittivity. The principal indices are listed lowest first, and the birefringence is their spread.", "Tensors have x along a and y in the plane of a and b, and a Born tensor is that of the atom at its site's listed position, with a row for each direction of the field. An element's sites are numbered in the structure's order.", "The structure's stability wasn't tested in HSE06.", "The values leave out spin–orbit coupling.", "The remaining notes are on the crystal's structure and ground state.", "The gap of a halide in r²SCAN is typically 25 to 35% too narrow, by our tests."], "structure": {"cell": {"a": 10.735, "b": 8.048, "c": 4.952, "beta": 109.13}, "sites": [["Ba", "4i", 0.3363, 0, 0.6409], ["Sn", "2a", 0, 0, 0], ["F", "4i", 0.1121, 0, 0.7611], ["F", "4i", 0.4111, 0, 0.1928], ["F", "8j", 0.1197, 0.1707, 0.2442]], "relaxed_in": "r²SCAN", "starting_structure": "a calculated one from the Alexandria database"}, "values": {"electronic_permittivity": 2.08, "refractive_index": 1.44, "principal_refractive_indices": [1.416, 1.45, 1.461], "birefringence": 0.045, "reflectance_below_the_gap": 0.033, "electronic_polarisability_Å3_per_formula_unit": 12.8, "electronic_permittivity_tensor": [[2.13, 0, 0.01], [0, 2.01, 0], [0.01, 0, 2.11]], "born_charges_e": [{"site": "Ba", "mean": 2.6, "tensor": [[2.78, 0, 0.04], [0, 2.29, 0], [-0.01, 0, 2.74]]}, {"site": "Sn", "mean": 3.78, "tensor": [[3.84, 0, 0.07], [0, 3.62, 0], [0.21, 0, 3.88]]}, {"site": "F1", "mean": -1.03, "tensor": [[-1.48, 0, 0.36], [0, -0.65, 0], [0.37, 0, -0.95]]}, {"site": "F2", "mean": -1.26, "tensor": [[-1.41, 0, 0.13], [0, -0.72, 0], [0.15, 0, -1.66]]}, {"site": "F3", "mean": -1.1, "tensor": [[-0.91, -0.16, -0.28], [-0.18, -1.36, -0.27], [-0.31, -0.24, -1.04]]}]}, "ground_state": {"method": "r²SCAN", "program": "dft", "energy_above_hull_meV_per_atom": 35, "magnetic_order": "none"}, "run_times": {"this_property": ["HSE06 single point (11 atoms, 12 k-points): 7 s on 16 vCPUs (AMD EPYC).", "HSE06 DFPT permittivity and Born charges with their ground state (11 atoms, 12 k-points, further k-points of its own for the field's response): 31 s on 16 vCPUs (AMD EPYC).", "Together these used 10 vCPU-minutes."]}}